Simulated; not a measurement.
{"fragment": "CO", "formula": "CO", "face": "Pt(111)", "about": "Part of a network of reactions for the thermal atomic layer deposition of Pt on itself. The slab was cut from the crystal at rev-vdW-DF2's lattice (a = 3.954 Å), and is 6.8 Å thick, with its lowest 50% of atoms held. In rev-vdW-DF2's tests of this slab with Cl, CO and an adatom, a finer k-mesh than the energies' moved an energy of adsorption by up to 0.02 eV (1.5%), a wider cell (where the site was the same) by 0.03 eV (1.7%), and more held layers by 0.04 eV (2.7%), where the percentages are of those energies' mean size.", "method": "Plane-wave PAW DFT. rev-vdW-DF2 made the structures and vibrations, from starts that learned potentials proposed, and r²SCAN+rVV10, optB88-vdW and RPBE are single points on those structures. optB88-vdW is close kin to rev-vdW-DF2, so their agreement shows little, and RPBE has no dispersion, so it binds large fragments too weakly. A star marks what is adsorbed. Each fragment is alone in its cell on a clean face, where a film that grows is crowded and rough. Energies are electronic, with no zero-point energy unless they say so. The slab is Pt76, with its lowest 38 atoms held, in a cell of 1.29 nm² by 22.5 Å, with a dipole correction. Its k-mesh is 2×2 shifted for structures and 3×3 shifted for energies, which are extrapolated from a Gaussian smearing of 0.2 eV. Each energy had a search for lower electronic states. rev-vdW-DF2's also tested for a magnet, and the other methods have spin only where it found one. Free molecules and solids were relaxed in rev-vdW-DF2 too, in cells and meshes of their own, and each method has one cutoff for them and the slab. Atoms count as bonded within 1.22 times the sum of their covalent radii plus 0.1 Å, and hollows of different stacking aren't told apart. Wavenumbers are with the slab held still, so by the reduced mass the stretch of a bond to one of its atoms is too low, by up to about half where that atom is much the lighter.", "search": "The learned potential PET-MAD relaxed 40 starts, which were made by docking it at random sites. It then tried 16 changes to the lowest. Another learned potential relaxed 48 more starts. DFT relaxed 5 of the proposed structures.", "known_errors": ["Against 9 binding energies of H, O and small molecules on Ru, Rh and Ir, derived from measurements, the mean absolute error was 0.33 eV (29% of the mean size) in rev-vdW-DF2, 0.49 (43%) in r²SCAN+rVV10, 0.33 (29%) in optB88-vdW and 0.29 (25%) in RPBE. In rev-vdW-DF2, all of them were too strong. RPBE's error is mostly that of NH₃ and two alkanes, which it binds too weakly or not at all. In rev-vdW-DF2, 7 differences between them of over 0.2 eV (0.61 on average) were 25% off, and 100% had the right sign. So rev-vdW-DF2 missed our pass mark (0.2 eV and 25%, with differences under 50% off and 85% right in sign). Trends between faces are barely tested. No measured case had a halogen, a precursor or a large ligand, or was on Mo or a compound.", "A random 75 early fragments were searched again, about three times as hard and from another seed. In rev-vdW-DF2 that found a state over 0.1 eV lower (3% of a mean formation energy) in 6 of them, by at most 0.8 eV. The larger ones among them had had about 50 to 65 starts on PET-MAD, where later ones have 112."], "adsorption_energy_eV": {"reaction": "CO(g) → CO*", "rev-vdW-DF2": -1.92, "r²SCAN+rVV10": -2.15, "optB88-vdW": -1.82, "RPBE": -1.41, "range": "0.74 eV, 41% of their mean size (0.33 eV without RPBE)", "signs": "agree"}, "formation_energy_eV": {"reaction": "CH4(g) + H2O(g) → CO* + 3 H2(g)", "rev-vdW-DF2": 0.83, "r²SCAN+rVV10": 0.92, "optB88-vdW": 0.81, "RPBE": 1.31, "range": "0.50 eV, 52% of their mean size (0.11 eV without RPBE)", "signs": "agree"}, "desorption": {"about": "Whole, by detailed balance with an ideal gas, assuming that every collision sticks with no barrier, on 15 sites a nm². It may react sooner. The adsorbate's atoms vibrate harmonically on a rigid slab, with imaginary modes and those under 50 cm⁻¹ raised to that, which understates the entropy of what is loosely bound.", "°C": [200, 300, 400], "rev-vdW-DF2_zero_point_change_on_adsorbing_eV": 0.05, "free_energy_of_adsorption_at_10_Pa_eV": {"rev-vdW-DF2": [-0.74, -0.5, -0.26], "r²SCAN+rVV10": [-0.96, -0.72, -0.49], "optB88-vdW": [-0.64, -0.4, -0.16], "RPBE": [-0.23, 0.01, 0.25]}, "log10_rate_constant_per_s": {"rev-vdW-DF2": [-3.7, -0.2, 2.2], "r²SCAN+rVV10": [-6.1, -2.2, 0.5], "optB88-vdW": [-2.6, 0.7, 2.9], "RPBE": [1.8, 4.2, 6.0], "range": [7.9, 6.4, 5.5], "range_without_RPBE": [3.5, 2.9, 2.4]}}, "in_rev-vdW-DF2": {"bonded": "C to 3 Pt", "bonds_to_the_slab_Å": {"C1–Pt(s)": [2.1, 2.11, 2.11]}, "own_bonds_Å": {"C1–O2": 1.19}, "bader_charge_e": -0.2, "bader_charges_e": {"C1": 0.82, "O2": -1.02}, "work_function_eV": {"clean": 5.95, "with_it": 6.15}, "d_band_centre_of_the_bonded_atoms_when_clean_eV": -2.18, "largest_move_of_a_slab_atom_Å": 0.11, "wavenumbers_cm-1": "157 159 306 311 338 1740", "poses_and_their_eV_above_it_on_the_structures_mesh": [["C to 3 Pt", 0.0], ["C to 3 Pt", 0.04], ["C to 2 Pt", 0.06], ["C to 1 Pt", 0.12]], "structure_Å": "C1 0.00 0.00 1.41; O2 0.00 0.00 2.60; Pt(s) -0.65 -1.52 0.11; Pt(s) -0.98 1.32 0.10; Pt(s) 1.64 0.19 0.11"}, "doubts": ["Some of these results are doubtful; see the notes after them."], "notes_on_the_results": {"doubts": ["The site on top of one Pt is only 0.12 eV higher in rev-vdW-DF2 (6% of its binding), so this doesn't settle which site real CO takes."]}, "run_times": ["a search for a fragment's poses with the learned potential PET-MAD (78 atoms): 183 s on 16 vCPUs (Intel Xeon).", "relaxations with a learned potential, and not DFT (78 atoms): 5 s on one shared H100.", "rev-vdW-DF2 relaxation of a slab, 6 runs (76 to 78 atoms): 85 to 282 s each on 16 vCPUs (AMD EPYC, Intel Xeon).", "rev-vdW-DF2 single point on a slab, with a search for lower electronic states, 3 runs (76 to 78 atoms): 46 to 1,257 s each on 16 vCPUs (AMD EPYC, Intel Xeon).", "r²SCAN+rVV10 single point on a slab, with a search for lower electronic states, 2 runs (76 to 78 atoms): 208 to 371 s each on 16 vCPUs (AMD EPYC, Intel Xeon).", "optB88-vdW single point on a slab, with a search for lower electronic states, 2 runs (76 to 78 atoms): 71 to 235 s each on 16 vCPUs (AMD EPYC, Intel Xeon).", "RPBE single point on a slab, with a search for lower electronic states, 2 runs (76 to 78 atoms): 78 to 115 s each on 16 vCPUs (AMD EPYC).", "rev-vdW-DF2 force constants of an adsorbate by finite differences in the DFT code (78 atoms): 292 s on 16 vCPUs (AMD EPYC)."]}